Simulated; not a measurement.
{"formula": "HgZnS2", "space_group": "Pmn2_1", "property": "Seebeck coefficient against doping and temperature", "of": {"carriers": "holes"}, "method": {"name": "Boltzmann equation at a constant relaxation time, on HSE06's bands with spin–orbit coupling, as our own script fitted them to its levels and r²SCAN's", "program": "The DFT code and BoltzTraP2 26.3.1", "known_error": "In our tests on 16 doped crystals with gaps under 1 eV in r²SCAN, it missed 66 measured coefficients by 20 μV/K in the median, and nine in ten by under 70. Our checks add no k-points between the lines that a note describes, so a value can occasionally be off by several times what they show, above all where many bands cross near an edge, as in a supercell."}, "notes": ["Each mass is that of one parabolic band with as many holes and the same conductivity or Seebeck coefficient.", "While one sign of carrier conducts, the coefficient depends on how the relaxation time changes with energy, and not on its length. The second set of values has scattering in proportion to the density of states, which in doped crystals missed measurements by more, nearly always falling short, and sometimes had the wrong sign.", "Doping only moves the Fermi level in the static crystal's bands, which is crude at 10²¹ per cm³. Phonon drag and polarons are left out, and whether the crystal can be so doped or so heated isn't calculated."], "caution": "Some of these results are doubtful; see the notes after them.", "structure": {"cell": {"a": 3.959, "b": 8.032, "c": 5.66}, "sites": [["Hg", "2a", 0, 0.1402, 0], ["Zn", "2a", 0, 0.6165, 0.0062], ["S", "2a", 0, 0.3956, 0.7342], ["S", "2a", 0, 0.8606, 0.7869]], "relaxed_in": "r²SCAN", "starting_structure": "a calculated one from the Alexandria database"}, "values": {"net_doping_per_cm3": [1e+18, 1e+19, 1e+20, 1e+21], "seebeck_coefficient_microvolt_per_K": {"300 K": [535, 337, 144, 46], "600 K": [611, 413, 220, 87], "900 K": [670, 472, 278, 124]}, "seebeck_coefficient_with_scattering_by_density_of_states_microvolt_per_K": {"300 K": [513, 316, 126, 15], "600 K": [576, 377, 181, 37], "900 K": [615, 420, 223, 64]}, "seebeck_coefficient_by_axis_microvolt_per_K": {"a": {"300 K": [533, 335, 141, 28], "600 K": [599, 401, 205, 61], "900 K": [647, 449, 253, 95]}, "b": {"300 K": [null, null, null, 107], "600 K": [null, null, 430, 170], "900 K": [844, 645, 441, 203]}, "c": {"300 K": [540, 342, 153, 58], "600 K": [630, 432, 241, 103], "900 K": [694, 496, 303, 138]}}, "conductivity_over_relaxation_time_1e18_per_ohm_m_s": {"300 K": [0.041, 0.41, 3.9, 27], "600 K": [0.036, 0.36, 3.4, 27], "900 K": [0.032, 0.32, 3.1, 26]}, "conductivity_over_relaxation_time_by_axis_1e18_per_ohm_m_s": {"a": {"300 K": [0.098, 0.97, 9.2, 48], "600 K": [0.081, 0.8, 7.6, 46], "900 K": [0.066, 0.66, 6.3, 43]}, "b": {"300 K": [null, null, null, 8.8], "600 K": [null, null, 0.3, 10], "900 K": [0.0056, 0.056, 0.62, 12]}, "c": {"300 K": [0.025, 0.25, 2.4, 24], "600 K": [0.024, 0.24, 2.4, 24], "900 K": [0.024, 0.24, 2.4, 24]}}, "undoped_seebeck_coefficient_microvolt_per_K": {"900 K": -538}, "undoped_seebeck_coefficient_with_scattering_by_density_of_states_microvolt_per_K": {"900 K": -812}, "undoped_seebeck_coefficient_by_axis_microvolt_per_K": {"a": {"900 K": -255}, "b": {"900 K": -818}, "c": {"900 K": -602}}, "undoped_conductivity_over_relaxation_time_1e18_per_ohm_m_s": {"900 K": 0.00062}, "undoped_conductivity_over_relaxation_time_by_axis_1e18_per_ohm_m_s": {"a": {"900 K": 0.00071}, "b": {"900 K": 0.00058}, "c": {"900 K": 0.00057}}, "undoped_carriers_of_each_sign_per_cm3": {"900 K": 3300000000000000.0}, "fermi_level_below_the_valence_band_top_eV": {"300 K": [-0.1, -0.04, 0.03, 0.24], "600 K": [-0.26, -0.13, 0.0, 0.23], "900 K": [-0.43, -0.25, -0.06, 0.2]}, "conductivity_mass_in_electron_masses": {"300 K": [0.68, 0.69, 0.73, 1.0], "600 K": [0.79, 0.79, 0.82, 1.0], "900 K": [0.89, 0.89, 0.91, 1.1]}, "seebeck_mass_in_electron_masses": {"300 K": [1.4, 1.4, 1.2, 1.5], "600 K": [1.2, 1.2, 1.2, 1.5], "900 K": [1.3, 1.3, 1.3, 1.6]}, "highest_power_factor_over_relaxation_time_1e10_W_per_m_K2_s": {"300 K": 8.3, "600 K": 21, "900 K": 41}, "doping_at_that_power_factor_per_cm3": {"300 K": 7e+19, "600 K": 1e+21, "900 K": 1e+21}, "seebeck_coefficient_at_that_power_factor_microvolt_per_K": {"300 K": 169, "600 K": 87, "900 K": 124}, "with_a_coefficient_of_at_least_100_microvolt_per_K": {"highest_power_factor_over_relaxation_time_1e10_W_per_m_K2_s": {"600 K": 19}, "doping_at_that_power_factor_per_cm3": {"600 K": 7e+20}, "seebeck_coefficient_at_that_power_factor_microvolt_per_K": {"600 K": 100}}, "gap_of_these_bands_eV": 1.48}, "ground_state": {"method": "r²SCAN", "program": "dft", "energy_above_hull_meV_per_atom": 31, "magnetic_order": "none"}, "notes_on_the_results": {"notes": ["The bands are r²SCAN's, corrected by a fit to HSE06's own levels at 44 k-points. Near the edges the fit misses a point that is left out of it by about 5 meV, on average.", "The bands have a gap of 1.48 eV, against a gap of 0.86 eV in r²SCAN with spin–orbit coupling.", "Within 0.3 eV of their top, the valence bands have maxima at Γ (one valley), at Γ (one valley, 0.14 eV lower) and at Γ (one valley, 0.22 eV lower).", "The sums count the calculated bands' states within 1.2 eV of the band edges, with BoltzTraP2's limit on the Fermi function's argument (fd._FD_XMAX) set to 60. For the second set, our script finds the mean squared velocity at each energy in bins of 0.005 meV, on up to eight randomly shifted k-meshes.", "BoltzTraP2 interpolated the bands from 591 k-points that symmetry leaves distinct, and misses further points near the edges by about 1 meV. The crystal's lattice planes lie up to 8.0 Å apart, so each k-point near a band edge was put on a line of 12 across the zone, at right angles to those planes. As a check, the sums were repeated with lines of half as many, and with a Fourier series that is smoother from one line to the next, each time with other random shifts. That changes the given tables of Seebeck coefficients and conductivities by 5% or less, with a coefficient's size taken as at least 86 μV/K and at most 500. Any that it changes by over 5%, or doesn't give, is null, as is an axis's coefficient wherever its conductivity is. So is any mass or power factor that rests on one, or itself changes by over 10%, or whose best doping isn't settled. The values along an axis are null wherever it conducts under 2% as well as the best, since the fit's errors of a few meV can exceed the bands' own dispersion along it.", "The undoped values hang on the gap, and the coefficient above all on the assumption that electrons and holes have the same relaxation time. At 900 K they hold only for a perfect crystal, since a real one's defects can outnumber so few carriers. At 300 and 600 K so few carriers cross the gap that they aren't given.", "The values without an axis are for grains of all orientations side by side. It can conduct under 5% as well along b as it does at best, so the coefficient there is of little use, and a few carriers of the other sign can set it.", "The highest power factor is sought among the dopings of 10¹⁷ to 10²¹ per cm³ that give the coefficient the carriers' own sign, and leave the Fermi level within 0.5 eV of the gap. At 600 and 900 K it is still rising at one of those limits. At 600 K its coefficient is under 100 μV/K in size, so the carriers' own conduction of heat would leave a poor thermoelectric.", "The remaining notes are on the crystal's structure and ground state.", "Without spin–orbit coupling, a narrow gap in r²SCAN of a compound of Sb, Te, Hg or Tl can be too wide as well as too narrow."]}, "run_times": {"this_property": ["r²SCAN+SOC single point with band energies, 7 runs (8 atoms, 108 k-points): from 10 s (bands at 6 k-points) to 29 s (bands at 98 k-points) on 16 vCPUs (AMD EPYC), summing to 2.1 min.", "Gaussian-process model of a hybrid's correction to the bands, 3 runs: 1 to 3 s each on 4 vCPUs (Intel Xeon), summing to 6 s.", "HSE06+SOC single point with band energies, 2 runs (8 atoms, 30 k-points, light settings): 96 s (bands at 14 k-points) and 1.9 min (bands at 18 k-points) on 16 vCPUs (AMD EPYC).", "r²SCAN+SOC single point with band energies, 2 runs (8 atoms, 108 k-points): 51 s (bands at 148 k-points) and 51 s (bands at 147 k-points) on 16 vCPUs (Intel Xeon).", "BoltzTraP2, band interpolation and Boltzmann transport, 3 runs (8 atoms, 10 bands): from 21 s to 35 s (both of those: 591 irreducible k-points) on 4 vCPUs (AMD EPYC), summing to 83 s.", "BoltzTraP2, band interpolation and search for valleys (8 atoms, 10 bands, 302 irreducible k-points): 17 s on 4 vCPUs (AMD EPYC).", "Together these used 2.1 vCPU-hours."]}}